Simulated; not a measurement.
{"formula": "CuCl", "space_group": "F-43m", "property": "elastic stiffness", "method": {"name": "r²SCAN, from the stresses under strains of about 1% with the atoms relaxed, at 0 K", "program": "dft", "known_error": "In our tests of r²SCAN on semiconductors and insulators without moments, the bulk modulus was typically 6% from the measured one (167 crystals), and the shear modulus 4%, mostly too high (57)."}, "notes": ["The constants are the independent ones, in Voigt's notation.", "The first three moduli are a polycrystal's, as Hill's means of Reuss's and Voigt's bounds, and they give the sound speeds and the Debye temperature. The hydrostatic bulk modulus is a single crystal's, in the limit of zero pressure. The minimum conductivity is Cahill's estimate of what vibrations alone would carry in the same solid fully disordered, at high temperature, and isn't the crystal's.", "An elastically stable crystal can still have unstable vibrations.", "The remaining notes are on the crystal's structure and ground state.", "Another structure of this formula, one from Alexandria in space group I4/m, lies 24 meV per atom below the crystal.", "A real form can lie above another if it is made at high pressure or temperature. DFT can also misrank two forms, as r²SCAN puts rutile above anatase, and hcp Co above bcc.", "r²SCAN binds monovalent Cu in halides too weakly against divalent Cu and the metal, by 0.3 to 0.5 eV for each Cu atom in our tests against measurement. So it makes the real CuCl, CuBr and CuI unstable, and halides with less Cu too stable.", "r²SCAN puts Cu's and Ag's filled d levels too high, so such a compound's gap is typically 1 to 2 eV too narrow, and can close."], "values": {"bulk_modulus_GPa": 56.9, "shear_modulus_GPa": 9.3, "young_modulus_GPa": 26.3, "poisson_ratio": 0.42, "elastically_stable": true, "elastic_constants_GPa": {"C11": 64.0, "C12": 53.3, "C44": 13.4}, "density_g_per_cm3": 4.28, "hydrostatic_bulk_modulus_GPa": 56.9, "bulk_modulus_bounds_GPa": [56.9, 56.9], "shear_modulus_bounds_GPa": [8.3, 10.2], "universal_anisotropy_index": 1.1, "bulk_over_shear_modulus": 6.14, "young_moduli_along_x_y_z_GPa": [15.6, 15.6, 15.6], "linear_compressibilities_along_x_y_z_per_TPa": [5.86, 5.86, 5.86], "longitudinal_sound_speed_km_per_s": 4.02, "transverse_sound_speed_km_per_s": 1.47, "mean_sound_speed_km_per_s": 1.67, "debye_temperature_K": 186, "minimum_lattice_thermal_conductivity_W_per_m_K": 0.54}, "measured": ["The measured bulk modulus is 38.1 GPa (quoted by Gopakumar et al., arXiv:1612.07068, 2016).", "The measured Debye temperature is 179 K (quoted by Vardeny et al., Physical Review B, 1978).", "The measured elastic constants are C₁₁ = 45.4 GPa, C₁₂ = 36.3 GPa and C₄₄ = 13.6 GPa, at room temperature, on a single crystal (quoted by Yousefpour and Bhattacharya, arXiv:2612.09144, 2026).", "Crystals usually soften as they warm, so a modulus that is measured at room temperature tends to lie below the true one at 0 K.", "Measured: C11 45.4 GPa (cubic, single crystal, 298 K).", "Measured: C12 36.3 GPa (sphalerite).", "Measured: C12 36.3 GPa (cubic, single crystal, 298 K).", "Measured: C44 15.35 GPa (sphalerite).", "Measured: C44 14.5 GPa (cubic).", "Measured: Debye temperature 240 K (sphalerite, 300 K).", "Measured: Poisson's ratio 0.396 (zincblende, Hill average from single-crystal stiffnesses, ultrasonic pulse).", "Measured: Young's modulus 24.8 GPa.", "Measured: bulk modulus 40 GPa (cubic ZnS type, mean cation polyhedral modulus, equals crystal's by symmetry).", "Measured: bulk modulus 38.1 GPa (powder, high-pressure neutron diffraction).", "Measured: bulk modulus 39.3 GPa (sphalerite).", "Measured: density 4.19 g/cm³.", "Measured: density 4.14 g/cm³ (nantokite, measured specific gravity).", "Measured: density 4.14 g/cm³ (cubic, 298 K).", "Measured: longitudinal speed of sound 3.512 km/s (zincblende, Hill average from single-crystal stiffnesses, ultrasonic pulse).", "Measured: shear modulus 8.9 GPa.", "Measured: transverse speed of sound 1.456 km/s (zincblende, Hill average from single-crystal stiffnesses, ultrasonic pulse)."], "structure": {"cell": {"a": 5.357}, "sites": [["Cu", "4a", 0, 0, 0], ["Cl", "4c", 0.25, 0.25, 0.25]], "relaxed_in": "r²SCAN", "starting_structure": "a measured one from the Crystallography Open Database"}, "ground_state": {"method": "r²SCAN", "program": "dft", "energy_above_hull_meV_per_atom": 53, "magnetic_order": "none"}, "run_times": {"this_property": ["r²SCAN relaxation in a fixed cell for the elastic constants, 2 runs (2 atoms, 11×11×11 k-mesh, 4 steps): 13 to 14 s each on 4 vCPUs (AMD EPYC)."]}}